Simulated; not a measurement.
{"formula": "LiAcIr2Ga2", "space_group": "P-3m1", "property": "optical response and colour of a metal", "method": {"name": "r²SCAN", "program": "dft", "known_error": "In our tests on 21 metals, its reflectance near 633 nm missed the measured one by 4 percentage points in the median, but by 19 to 28 in copper, TiN and AuAl₂, and in an earlier test by 38 in VN."}, "notes": ["The spectrum is that of independent particles, without local fields or spin–orbit coupling. The free electrons' damping isn't calculated, but taken as 0.1 eV. The transitions between bands are smeared by 0.1 eV, and their lifetimes, which would smooth peaks and dips, are left out.", "A reflectance is a flat surface's at normal incidence, and the colour is that of its mirror reflection in daylight. They and ε are means over polarisations. The film is free-standing and has that mean ε, and the sunlight is AM1.5G. The sphere is far smaller than the wavelength, and a value for a range is a mean over photon energy.", "The lowest plasmon is taken as the first energy at which ε₁ rises through zero with an ε₂ under 2, or under 5 if that zero is sharp. The strongest peak of energy loss can lie far higher. Over 8 eV ε₁ often grazes zero, so the plasmon can be many eV wide, and another zero could have counted. Its energy hasn't been tested against measurement."], "structure": {"cell": {"a": 4.301, "c": 7.167}, "sites": [["Li", "1a", 0, 0, 0], ["Ac", "1b", 0, 0, 0.5], ["Ir", "2d", "1/3", "2/3", 0.2023], ["Ga", "2d", "1/3", "2/3", 0.8421]], "relaxed_in": "r²SCAN", "starting_structure": "a calculated one from the Alexandria database"}, "values": {"unscreened_plasma_energy_of_free_electrons_eV": 5.02, "least_unscreened_plasma_energy_over_polarisations_eV": 4.25, "polarisation_of_plasmon_and_onset": "across c", "lowest_plasmon_eV": 13.08, "interband_onset_eV": null, "reflectance_percent": {"450 nm": 60, "550 nm": 63, "633 nm": 66, "650 nm": 66}, "permittivity_at_633_nm": {"ε1": -9.4, "ε2": 24}, "interband_ε2": {"0.5 eV": 44, "0.75 eV": 36, "1 eV": 36, "1.25 eV": 31, "1.5 eV": 27, "2 eV": 22, "3 eV": 9.5, "5 eV": 5.4}, "plasmonic_quality_−ε1/ε2_at_633_nm": 0.4, "colour_CIELAB": {"L*": 84, "a*": 1, "b*": 3, "C*": 3}, "sunlight_absorbed_by_an_opaque_piece_percent": 36, "daylight_through_a_10_nm_film_percent": 22, "width_of_hyperbolic_range_eV": 0.0, "absorption_of_a_small_sphere_in_water_um2_per_um3": {"400 to 700 nm": 17, "700 to 1350 nm": 4.5}, "mean_interband_ε2_from_800_to_2500_nm": 34}, "ground_state": {"method": "r²SCAN", "program": "dft", "energy_above_hull_meV_per_atom": 0, "magnetic_order": "none"}, "notes_on_the_results": {"notes": ["The free electrons' plasma energy is 5.02 eV (5.4 across c and 4.2 along c). The plasmon is given for light polarised across c, where the crystal conducts best. That polarisation's ε₁ first rises through zero at 6.29 eV, but with an ε₂ of 3.4 that is too damped to count as a plasmon. With such a loss a zero counts only if its width is under a fifth of its energy, and this one's width is 1.58 eV. The lowest zero that is sharp, or has little loss, is the plasmon at 13.08 eV.", "For light polarised across c, the ε₂ of the transitions between bands is already over 1 at 0.3 eV, the lowest energy that is looked at, so no onset is given. A clear window, in which it stays under 1 just above the plasmon, is looked for only where the plasmon lies under 5 eV.", "At 633 nm, depending on the polarisation, it reflects 68% across c and 61% along c, a contrast of 6 points by the unrounded values.", "The absorption of a small sphere of it in water has no strong, clear peak between 0.5 and 5 eV, but rises to 73 μm² per μm³ by 5 eV. The sphere's plasmon needs ε₁ near −3.5 and a small ε₂.", "From 0.90 eV to 1.84 eV, ε₁ is negative for one polarisation and positive for another, and that is the widest of several such stretches. But to count as hyperbolic it has to be larger in size than ε₂ in both, and no such range is 0.05 eV wide. Within that stretch it comes nearest at 1.28 eV, where ε is −12 + 33i across c and 5.7 + 28i along c."]}, "run_times": {"this_property": ["r²SCAN single point with independent-particle optics (6 atoms, 600 k-points, 56 empty bands, k·p interpolation between the k-points): 28 min on 4 vCPUs (Intel Xeon)."]}}